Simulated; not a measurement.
{"material": "amorphous Ti₅₃Nb₄₇ oxide", "family": "optical oxide films and glasses", "design": {"base": "Ti", "second": "Nb", "second_percent": 47, "third": null, "third_percent": 0, "fourth": null, "fourth_percent": 0}, "nominal_atomic_percent": {"Nb": 14.53, "O": 69.09, "Ti": 16.38}, "method": "One cell of this glass, which learned potentials quenched from the melt and DFT then relaxed. One cell's values scatter about the glass's. Springs kept the hot anions from pairing. So fast a quench leaves more disorder than a real glass has, and the composition may really crystallise or unmix. VASP then calculated the cells in r²SCAN+rVV10 at one k-point, without spin. A cell counts as relaxed if no force is over 0.15 eV/Å. A learned potential proposes how the ions follow a strain or a field, and directions in which it slides are pinned. That can leave one cell's modulus a fifth too high. The moduli are Voigt's averages, an upper bound. Neighbours are counted within 1.32 times the cation's usual distance to its three nearest anions, and their means are over the cations. The mean bond length averages each kind of bond's median. The formation energy is from the elements' crystals and molecules, whose runs had their own cutoff and k-meshes, with no correction. The electrons' responses are plain r²SCAN's. The spectrum is of independent electrons on a finer mesh, with the empty bands raised by HSE06's shift. Tauc's line is fitted where α is 30,000 to 200,000 per cm, and no gap is given where it ends well below the cells' lowest transitions. The index is at 633 nm, from ε∞ in a finite field, with that spectrum's dispersion.", "check_against_measurements": {"summary": "Against measurements on dense films and bulk glasses of oxides and oxynitrides, this method's mean error, and its root-mean-square error in a change, were: density 1% low and 5% (45 cases); Young's modulus 18% low and 21% (29 cases); index 1% high and 3% (34 cases); dielectric constant κ 3% low and 37% (76 cases); Tauc gap 13% low and 23% (31 cases, and 1 with no value). Over amorphous materials of all sorts, they were 1% high and 2% for 50 bond lengths, and 1% high and 13% for 53 coordination numbers. No formation energy or thermal conductivity was compared.", "properties": {"density": {"bar": "met", "least_change_taken_as_resolved": "12%"}, "Young's modulus": {"bar": "missed, with an error in a change of 21% (23% among films), against a bar of 11% and 64% for predicting no change", "least_change_taken_as_resolved": "26%"}, "refractive index": {"bar": "missed, with an error in a change of 4.1% among films, against a bar of 3.5% and 19% for predicting no change", "least_change_taken_as_resolved": "7%"}, "dielectric constant κ": {"bar": "missed, with an error in a change of 37% (45% among films), against a bar of 15% and 90% for predicting no change", "least_change_taken_as_resolved": "57%"}, "Tauc gap": {"bar": "missed, with an error in a change of 23%, against a bar of 9% and 39% for predicting no change", "least_change_taken_as_resolved": "26%"}, "mean bond length": {"bar": "missed, with an error in a change of 2.7% among films, against a bar of 2% and 22% for predicting no change", "least_change_taken_as_resolved": "4%"}, "mean coordination number": {"bar": "missed, with an error in a change of 13% (15% among films), against a bar of 10% and 69% for predicting no change", "least_change_taken_as_resolved": "17%"}}}, "atoms_in_the_cell": {"Nb": 14, "O": 67, "Ti": 16}, "density_g_per_cm3": 4.537, "youngs_modulus_gpa": 115.129, "mean_coordination": 6.033, "mean_bond_length_angstrom": 1.989, "formation_energy_ev_per_atom": -3.06, "static_dielectric_constant": 29.654, "refractive_index": 2.4, "tauc_gap_ev": 3.924, "bulk_modulus_gpa": 102.353, "shear_modulus_gpa": 43.858, "electronic_dielectric_constant": 5.419, "hse06_gap_between_levels_at_gamma_ev": 3.948, "failures": [], "structure_from_the_learned_potential": {"cubic_cell_side_angstrom": 10.502, "positions_angstrom": {"Nb": [[0.776, 7.406, 1.3], [0.902, 4.571, 6.383], [4.007, 5.217, 10.365], [8.013, 3.615, 1.528], [6.047, 9.421, 9.568], [3.926, 7.65, 7.174], [8.41, 6.312, 10.38], [7.157, 8.688, 6.316], [2.371, 9.648, 9.032], [2.813, 4.178, 3.937], [2.319, 2.002, 1.174], [2.144, 2.794, 8.584], [9.55, 0.134, 1.509], [8.132, 6.635, 3.168]], "O": [[3.578, 3.104, 10.173], [7.392, 9.982, 8.053], [7.937, 10.076, 2.684], [0.992, 6.241, 2.659], [6.734, 2.859, 0.382], [9.303, 1.055, 7.757], [3.245, 7.798, 5.439], [4.181, 3.007, 3.86], [9.234, 4.315, 0.429], [5.255, 4.505, 8.932], [2.205, 1.017, 3.034], [2.061, 7.967, 7.92], [6.187, 3.916, 5.991], [0.529, 9.74, 9.101], [0.389, 6.188, 7.441], [4.844, 4.537, 1.476], [4.308, 9.683, 2.82], [0.732, 0.056, 6.02], [1.183, 2.637, 10.083], [0.804, 2.835, 7.198], [9.194, 7.031, 1.604], [6.998, 3.007, 3.388], [9.398, 4.82, 5.999], [0.747, 8.347, 4.546], [3.695, 5.856, 3.506], [8.215, 2.301, 5.407], [10.119, 0.442, 3.867], [1.536, 5.652, 4.954], [3.648, 6.471, 8.857], [7.459, 7.831, 9.92], [2.092, 8.013, 10.415], [7.168, 5.516, 1.203], [2.116, 3.528, 2.186], [10.435, 6.766, 10.037], [2.468, 8.15, 2.343], [5.817, 0.764, 6.461], [7.424, 6.823, 6.346], [9.25, 8.537, 7.016], [2.823, 10.385, 0.317], [4.179, 2.589, 7.742], [5.781, 9.438, 0.942], [3.119, 4.085, 5.927], [8.755, 1.909, 2.2], [2.451, 0.94, 8.272], [8.789, 4.794, 3.287], [3.642, 9.662, 7.357], [6.522, 7.593, 2.56], [8.141, 10.305, 5.475], [4.161, 1.648, 1.689], [0.051, 9.076, 1.776], [8.423, 5.63, 8.609], [4.468, 6.92, 0.975], [1.133, 3.085, 4.665], [6.041, 0.735, 3.748], [3.194, 1.003, 5.255], [0.532, 1.121, 1.208], [6.993, 2.49, 8.203], [6.087, 8.783, 4.829], [4.272, 8.779, 9.604], [2.073, 4.733, 8.109], [5.445, 0.699, 9.387], [4.807, 6.104, 6.583], [5.739, 8.35, 7.658], [6.54, 5.57, 3.912], [8.756, 7.805, 4.389], [2.179, 5.456, 0.117], [8.72, 10.354, 10.347]], "Ti": [[7.593, 1.34, 6.958], [6.159, 9.407, 2.983], [10.024, 9.533, 5.221], [5.271, 5.971, 2.46], [4.151, 1.098, 3.384], [9.301, 10.009, 8.526], [3.74, 8.828, 1.094], [1.25, 1.243, 4.634], [2.086, 7.307, 4.057], [5.643, 2.595, 9.413], [9.025, 6.319, 7.066], [4.757, 4.344, 6.924], [1.628, 6.458, 9.011], [7.548, 4.063, 4.735], [4.085, 0.877, 6.836], [7.843, 1.232, 3.83]]}}, "structure_relaxed_by_dft": {"cubic_cell_side_angstrom": 10.473, "positions_angstrom": {"Nb": [[0.782, 7.346, 1.309], [0.892, 4.544, 6.355], [3.995, 5.203, 10.343], [7.998, 3.609, 1.562], [6.036, 9.386, 9.521], [3.935, 7.624, 7.162], [8.395, 6.284, 10.358], [7.151, 8.663, 6.259], [2.362, 9.613, 8.994], [2.786, 4.174, 3.905], [2.312, 1.984, 1.147], [2.146, 2.799, 8.545], [9.529, 0.107, 1.517], [8.113, 6.644, 3.177]], "O": [[3.559, 3.091, 10.146], [7.367, 9.958, 8.008], [7.919, 10.039, 2.678], [1.035, 6.157, 2.639], [6.725, 2.856, 0.403], [9.287, 1.034, 7.75], [3.257, 7.825, 5.412], [4.182, 3.032, 3.815], [9.219, 4.325, 0.46], [5.25, 4.5, 8.925], [2.19, 1.009, 3.025], [2.044, 7.947, 7.863], [6.173, 3.903, 5.979], [0.521, 9.698, 9.079], [0.356, 6.15, 7.433], [4.832, 4.507, 1.477], [4.281, 9.67, 2.813], [0.763, 0.054, 5.988], [1.168, 2.655, 10.037], [0.823, 2.799, 7.126], [9.177, 7.018, 1.619], [7.006, 3.015, 3.401], [9.338, 4.799, 5.972], [0.736, 8.315, 4.512], [3.689, 5.855, 3.498], [8.206, 2.302, 5.407], [10.081, 0.45, 3.85], [1.56, 5.661, 4.978], [3.629, 6.445, 8.809], [7.45, 7.813, 9.885], [2.083, 7.971, 10.374], [7.14, 5.514, 1.219], [2.11, 3.507, 2.16], [10.395, 6.745, 10.006], [2.451, 8.131, 2.342], [5.805, 0.787, 6.44], [7.376, 6.78, 6.349], [9.222, 8.507, 6.998], [2.804, 10.352, 0.332], [4.168, 2.587, 7.745], [5.759, 9.403, 0.94], [3.111, 4.034, 5.894], [8.736, 1.899, 2.193], [2.45, 0.938, 8.269], [8.785, 4.815, 3.3], [3.634, 9.641, 7.338], [6.498, 7.574, 2.565], [8.126, 10.293, 5.46], [4.153, 1.652, 1.682], [0.073, 9.038, 1.768], [8.379, 5.577, 8.603], [4.453, 6.888, 0.966], [1.103, 3.107, 4.609], [6.027, 0.741, 3.726], [3.197, 1.032, 5.242], [0.52, 1.124, 1.185], [6.979, 2.499, 8.191], [6.048, 8.773, 4.814], [4.251, 8.748, 9.571], [2.081, 4.725, 8.046], [5.437, 0.693, 9.367], [4.784, 6.083, 6.534], [5.728, 8.322, 7.636], [6.527, 5.554, 3.907], [8.684, 7.822, 4.439], [2.155, 5.426, 0.097], [8.663, 10.306, 10.335]], "Ti": [[7.579, 1.337, 6.956], [6.135, 9.397, 2.944], [10.007, 9.497, 5.209], [5.272, 5.938, 2.461], [4.135, 1.114, 3.391], [9.262, 9.961, 8.527], [3.721, 8.807, 1.09], [1.229, 1.25, 4.607], [2.123, 7.299, 4.058], [5.636, 2.59, 9.414], [8.968, 6.289, 7.06], [4.729, 4.327, 6.902], [1.611, 6.448, 8.969], [7.563, 4.07, 4.77], [4.074, 0.883, 6.825], [7.829, 1.238, 3.827]]}}, "run_times": ["melt and quench on the learned potential PET-MAD-S 1.6 (with VASP's single points, to correct its pressure), 6 runs (97 atoms): 6,714 to 12,232 s each on 4 vCPUs (AMD EPYC).", "r²SCAN+rVV10 relaxation in VASP, 6 runs (97 atoms): 316 to 1,479 s each on 16 vCPUs (AMD EPYC, Intel Xeon).", "r²SCAN response to a field in VASP, 4 runs (97 atoms): 2,113 to 3,486 s each on 16 vCPUs (AMD EPYC).", "r²SCAN+rVV10 force constants in VASP, 4 runs (97 atoms): 880 to 1,146 s each on 16 vCPUs (AMD EPYC, Intel Xeon).", "r²SCAN+rVV10 elastic constants in VASP, 6 runs (97 atoms): 1,060 to 1,784 s each on 16 vCPUs (AMD EPYC, Intel Xeon).", "HSE06 levels in VASP, 4 runs (97 atoms): 226 to 366 s each on 16 vCPUs (AMD EPYC).", "r²SCAN optical spectrum in VASP, 4 runs (97 atoms): 661 to 990 s each on 16 vCPUs (AMD EPYC)."]}